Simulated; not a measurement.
{"formula": "AlNbO4", "space_group": "C2/m", "property": "point defect", "of": {"defect": "Al on Nb's site"}, "method": {"name": "HSE06 supercell at one k-point, with the atoms held where r²SCAN left them after a search in PBEsol, and corrected for its size", "program": "VASP 6.6.1, with our DFT code for the band gap and the permittivities, and pydefect 0.10.1 for the correction", "known_error": "This sort of defect wasn't checked systematically, but donors' levels deeper than 0.1 eV were 0.3 eV from measured ones on average, and anion vacancies' 0.5 eV."}, "notes": ["Charges from +2 to −2 were calculated, in a supercell of 96 atoms whose images lie 9.9 Å apart. There, at one mean-value k-point, away from Γ, VASP relaxed 15 defect structures with PBEsol, and then, with r²SCAN, the best at each charge that the defect held. A relaxation stops, often at its first step in the second functional, once it is predicted to gain under 4 meV more in the first or 8 meV in the second, and that gain is counted. One that runs out of steps may have up to 50 meV left. The size correction (after Kumagai and Oba) uses a static permittivity of 9.6 to 15.5 by axis.", "Only the nearest neighbours are listed, so longer bonds may be left out.", "In such a compound of Nb, HSE06's gap may be too wide as well as too narrow, and the levels' depths err with it.", "The remaining notes are on the crystal's structure and ground state.", "In a wide-gap oxide of Ti, V, Nb, Ta, Mo or W, the gap in r²SCAN is typically 0 to 15% below the measured edge of absorption, by our tests."], "caution": "Some of these results are doubtful; see the notes after them.", "values": {"host_band_gap_eV": 5.12, "stable_charges": [1, -1, -2], "transition_levels": [{"charges": "+1/-1", "above_valence_band_eV": 1.85, "below_conduction_band_eV": 3.26}, {"charges": "-1/-2", "above_valence_band_eV": 2.67, "below_conduction_band_eV": 2.44}]}, "structure": {"cell": {"a": 12.135, "b": 3.766, "c": 6.482, "beta": 107.77}, "sites": [["Al", "4i", 0.2021, 0, 0.3235], ["Nb", "4i", 0.1047, 0, 0.7369], ["O", "4i", 0.0572, 0, 0.3624], ["O", "4i", 0.1409, 0, 0.0265], ["O", "4i", 0.2631, 0, 0.6418], ["O", "4i", 0.3575, 0, 0.2964]], "relaxed_in": "r²SCAN", "starting_structure": "a calculated one from the Materials Project"}, "ground_state": {"method": "r²SCAN", "program": "our DFT code", "energy_above_hull_meV_per_atom": 0, "magnetic_order": "none"}, "notes_on_the_results": {"notes": ["VASP then ran HSE06 on five of the defect's structures and on the perfect cell, with the atoms held. Those are the states that were stable in r²SCAN or might become so, and the hybrid hasn't tested any other charge. The valence-band top is the perfect cell's highest level, moved by r²SCAN's step from its k-point to the true top, and the gap of 5.1 eV is HSE06's by our DFT code.", "As the Fermi level rises through the gap, the defect's charge goes from +1 to −1, then −2. (+1/−1) lies 1.85 eV above the valence-band top and 3.26 eV below the conduction-band bottom. It takes more than one electron at once (negative U), and there the charge 0 lies 0.70 eV higher. (−1/−2) lies 2.67 eV above the valence-band top and 2.44 eV below the conduction-band bottom.", "Counting from the valence-band top, the study from r²SCAN's energies, in the same gap, has (+2/+1) at 0.14 eV; (+1/−1) at 1.69 eV; (−1/−2) at 2.66 eV.", "At a charge of −2, it has 4 O at 1.72 to 1.91 Å, where Nb had 4 O at 1.79 to 1.97 Å. At a charge of −1, with one unpaired electron and 86% of the atoms' spin on one O, it has 6 O at 1.82 to 2.11 Å, where Nb had 5 O at 1.79 to 2.19 Å. At a charge of +1, with one unpaired electron and 93% of the atoms' spin on two O, it has 5 O at 1.80 to 1.87 Å, where Nb had 4 O at 1.79 to 1.97 Å, and lies 0.6 Å off the site, and one O atom has moved 1.6 Å off its site.", "At a charge of +1, HSE06 leaves a force of 1.1 eV/Å, net of any in the perfect cell, on an atom, so that state might gain up to some tenths of an eV by relaxing."]}, "run_times": {"this_property": ["Our DFT code, r²SCAN single point (12 atoms, 72 k-points): 6 s on 4 vCPUs (AMD EPYC).", "Our DFT code, HSE06 single point with band energies (12 atoms, 36 k-points, bands at 6 k-points): 28 s on 16 vCPUs (AMD EPYC).", "Our DFT code, r²SCAN single point with band energies (12 atoms, 128 k-points, bands at 4 k-points): 8 s on 4 vCPUs (AMD EPYC).", "Our DFT code, r²SCAN DFPT Γ-point phonons, permittivity and Born charges with their ground state (12 atoms, 72 k-points, further k-points of its own for the field's response): 14 s on 16 vCPUs (AMD EPYC).", "pydefect, finite-size charge corrections, 19 runs: 2 to 3 s each on 4 vCPUs, summing to 42 s.", "Its runs, timed or not, include those on the perfect crystal, and the semilocal search for the defect's structures."]}}